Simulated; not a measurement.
{"step": "O–H → H on another O, sought towards the channel's middle, in a cell of charge +1", "site": "one of the stack's own O atoms", "place": "3.4 Å into the amorphous Al₂O₃ from interface 2, β-Ga₂O₃(-201) over amorphous Al₂O₃", "stack": "amorphous Al₂O₃ on β-Ga₂O₃(-201)", "series": ["a proton's hop in amorphous Al₂O₃, towards the channel's middle, in a stack of amorphous Al₂O₃ on β-Ga₂O₃(-201), by its depth at interface 2, β-Ga₂O₃(-201) over amorphous Al₂O₃"], "model": "The clean cell has 270 atoms and is 10.6 × 10.6 Å in the plane. It repeats 14 Å of β-Ga₂O₃ and 11 Å of amorphous Al₂O₃, with no vacuum. The periodic stack has 14 Å of β-Ga₂O₃(-201), at its own lattice, and 11 Å of amorphous Al₂O₃, with two abrupt interfaces and no hydrogen. The glass was melted and quenched between the crystal's faces, with springs to keep the crystal whole, on the learned potential NEP89, and then annealed on the learned potential PET-MAD, while a restraint kept the layers from polarising along the normal. This one was chosen from 8 that r²SCAN relaxed, by their energies, gaps, built-in fields and odd coordinations. r²SCAN aged it by keeping whichever of 350 local disturbances lowered it, and relaxed its atoms and its period. It keeps a mean in-plane tension of 4 GPa, the interfaces' own included. It is one model of many possible local structures. The Al₂O₃ has partly ordered, following the crystal, with its O in five planes, so it is no true glass, though its band edges are taken as the glass's.", "method": "Plane-wave PAW DFT in our DFT code, with waves that fade out about a cutoff of 510 eV and end at 561, the one k-point (¼, ¼, ¼) and 0.01 eV of Gaussian smearing. A model of springs sketched routes for this step, with its possible partners and the sides from which they meet. A learned potential followed those, and proposed 2 routes. The meta-GGA r²SCAN took a single point at each one's top, and relaxed the ends of each, with all atoms free in a fixed lattice. It ran a climbing-image nudged elastic band of five inner images on 2 of them, and the one with about the lowest top is given, with a preference for the named bonds and for low ends. The screened hybrid HSE06 then relaxed that route's ends and band again. The values in the double range-separated hybrid HISS are single points on HSE06's structures. A charge's periodic images are removed by this study's own solution of Komsa and Pasquarello's model for layered dielectrics. A band edge is the bulk's in the same functional, lined up by the potential in its layer. Every functional's start, top and end were solved with a search for lower electronic states. This is one step at one site of one model, and another mechanism can be lower. The energies have no vibrations, tunnelling or temperature.", "known_errors": "Against 10 measured activation energies of H₂'s reaction with dangling bonds and of the H's loss, with zero-point terms, HSE06 was 0.35 eV off on average (16% of their size). That missed our marks, but beat predicting no change between like cases. The others' mean misses were: HISS 0.36 eV (17%), r²SCAN 0.39 eV (18%). At the Si and Ge of a channel, its barriers counted from H₂ in the gas were on average 0.33 eV too low (21%), and its energies to free an H atom 0.48 eV too high (18%). Some of the measured barriers count from H₂ dissolved in the oxide, which could move that first error by 0.1 eV (6%) either way. Those are all in Si, SiGe, SiC or SiO₂, and no other material's, passivant's or step's energy was checked. In 162 cases drawn at random, a wider search from another seed found a top over 0.1 eV lower in r²SCAN for 11, by up to 1.05 eV (65% of its barrier). In 124 cases, VASP's r²SCAN barrier on the same structures differed by 0.01 eV on average (0.9%).", "notes": ["In r²SCAN another route's end, with the products placed otherwise, lies 0.20 eV under this one's, so the barrier from there is that much higher."], "conventions": "The reaction energy is the end's less the start's. Each is this route's own local minimum, with the reactants or the products side by side, and their lowest form can lie well under it. Atoms keep their numbers in the clean stack, but for added ones and the site's own H, which follow those, and z runs across the layers. Each near atom is given in one periodic image, so a bond may cross the cell's edge. An IAO charge is an atom's charge in our DFT code's intrinsic atomic orbitals. This thin cell's gap is wider than the bulk's, so it can hold a carrier on atoms that it would leave in a thick layer.", "bonds_in_HSE06": {"broken": ["Al192–O236", "O257–H271"], "formed": ["O135–Al192", "O139–Al185", "O236–H271"]}, "barrier_eV": {"HSE06": 0.57, "HISS": 0.69, "r²SCAN": 0.54}, "reverse_barrier_eV": {"HSE06": 0.37, "HISS": 0.47, "r²SCAN": 0.31}, "reaction_energy_eV": {"HSE06": 0.2, "HISS": 0.21, "r²SCAN": 0.23}, "agreement_of_the_functionals": {"spread_of_the_barrier": "0.15 eV, or 26% of HSE06's barrier", "all_give_the_reaction_energy_one_sign": true}, "paths": {"HSE06": {"distance_along_it_angstrom": [0.0, 0.31, 0.62, 0.93, 1.27, 1.61, 1.96], "uncorrected_energy_eV": [0.0, 0.04, 0.25, 0.59, 0.34, 0.25, 0.23], "lengths_angstrom": {"O135–Al192": [2.62, 2.57, 2.49, 2.42, 2.32, 2.11, 2.0], "O139–Al185": [2.49, 2.32, 2.28, 2.27, 2.3, 2.28, 2.06], "Al192–O236": [1.86, 1.88, 1.94, 2.01, 2.1, 2.27, 2.38], "O236–H271": [2.1, 1.93, 1.61, 1.24, 1.02, 0.99, 0.99], "O257–H271": [0.98, 0.99, 1.03, 1.31, 1.72, 1.96, 1.99]}}, "r²SCAN": {"distance_along_it_angstrom": [0.0, 0.29, 0.62, 0.92, 1.2, 1.54, 1.8], "uncorrected_energy_eV": [0.0, 0.03, 0.24, 0.55, 0.38, 0.27, 0.26], "lengths_angstrom": {"O135–Al192": [2.62, 2.57, 2.49, 2.42, 2.34, 2.15, 2.05], "O139–Al185": [2.47, 2.3, 2.26, 2.26, 2.27, 2.24, 2.12], "Al192–O236": [1.86, 1.88, 1.94, 2.01, 2.07, 2.22, 2.31], "O236–H271": [2.09, 1.93, 1.61, 1.24, 1.04, 1.0, 0.99], "O257–H271": [0.98, 0.99, 1.04, 1.32, 1.66, 1.93, 1.97]}}}, "hydrogen's_vibrations_in_r²SCAN": {"moving_atoms_with_all_others_held": ["H271"], "harmonic_modes_per_cm": {"start": [869, 1003, 3352], "top": ["1026i", 1392, 1464], "end": [945, 1146, 3163]}, "zero_point_energy_to_add_eV": {"barrier": {"H": -0.147, "D": -0.104}, "reverse_barrier": {"H": -0.149, "D": -0.105}, "reaction_energy": {"H": 0.002, "D": 0.001}}}, "rates": {"about": "Estimates as (kT/h) exp(−barrier/kT), with any zero-point term above, and with no entropy or tunnelling. They are for atoms that already lie as at that end, so the supply of a reactant isn't in them. A barrier under 0.15 eV has none, nor has a path with no top between its ends, or an end that is held or that lies over a dip. The isotope ratio is from the harmonic partition functions of the modes above. An error of 0.1 eV is a factor of 18 at 125 °C, and of 6 at 400 °C.", "forward at 125 °C": {"log10_per_second": {"HSE06": 7.6, "HISS": 6.0, "r²SCAN": 7.9}, "spread_in_decades": 1.9, "rate_over_that_with_D_for_every_moving_H": 3.8}, "forward at 400 °C": {"log10_per_second": {"HSE06": 10.0, "HISS": 9.1, "r²SCAN": 10.2}, "spread_in_decades": 1.1, "rate_over_that_with_D_for_every_moving_H": 2.4}, "reverse at 125 °C": {"log10_per_second": {"HSE06": 10.1, "HISS": 8.9, "r²SCAN": 10.9}, "spread_in_decades": 2.0, "rate_over_that_with_D_for_every_moving_H": 3.8}, "reverse at 400 °C": {"log10_per_second": {"HSE06": 11.5, "HISS": 10.7, "r²SCAN": 11.9}, "spread_in_decades": 1.2, "rate_over_that_with_D_for_every_moving_H": 2.3}}, "electrons_in_HSE06": {"gap of β-Ga₂O₃, eV": 4.19, "start": {"iao_charges": {"H271": 0.4, "O236": -0.88, "O257": -0.72}}, "top": {"iao_charges": {"H271": 0.38, "O236": -0.78, "O257": -0.82}}, "end": {"iao_charges": {"H271": 0.4, "O236": -0.73, "O257": -0.9}}}, "ends_in_HSE06": {"start": [{"atom": "H271", "bonds_angstrom": {"O257": 0.977}}, {"atom": "O236", "bonds_angstrom": {"Al156": 1.833, "Al160": 1.849, "Al192": 1.859}, "bond_angles_degrees": [114.5, 120.2, 123.3]}, {"atom": "O257", "bonds_angstrom": {"H271": 0.977, "Al187": 1.923, "Al164": 1.948, "Al151": 2.106}, "bond_angles_degrees": [93.1, 100.0, 102.8, 113.9, 114.1, 129.4]}], "end": [{"atom": "H271", "bonds_angstrom": {"O236": 0.985}}, {"atom": "O236", "bonds_angstrom": {"H271": 0.985, "Al156": 1.913, "Al160": 1.936}, "bond_angles_degrees": [99.3, 105.3, 115.0]}, {"atom": "O257", "bonds_angstrom": {"Al187": 1.794, "Al164": 1.852, "Al151": 1.898}, "bond_angles_degrees": [95.7, 116.9, 129.0]}]}, "near_atoms_in_HSE06_angstrom": {"start": {"H271": [0.23, 0.21, -0.51], "O236": [-0.95, -0.48, 1.09], "O257": [1.12, 0.35, -0.89], "Al187": [2.14, -1.11, -0.15], "Al192": [0.46, -0.08, 2.25], "O229": [1.26, 1.37, 1.47], "Al160": [-2.34, 0.69, 0.74], "Al156": [-1.27, -2.21, 0.61], "Al151": [1.58, 2.23, -0.06], "O267": [1.81, -1.14, 1.57], "O242": [1.16, -2.33, -0.89], "O206": [-2.44, 0.79, -0.98], "O203": [-1.46, -2.19, -1.18], "Al167": [0.02, -1.97, -2.19], "Al164": [1.09, 1.04, -2.71], "O249": [0.3, -0.61, -3.27], "O238": [-2.0, 2.37, 1.21], "O259": [1.72, 2.59, -1.86], "O122": [-0.17, 0.87, 3.69], "O207": [3.74, -0.98, -0.67], "O204": [-3.81, -0.02, 1.41], "O225": [-2.85, -2.66, 1.31], "Al185": [2.82, 1.82, 2.27], "O135": [2.59, 0.39, 3.7], "O139": [4.7, 2.34, 3.81]}, "top, those over 0.1 Å from the start": {"H271": [0.0, 0.0, 0.0], "O236": [-0.76, -0.39, 0.9], "O257": [1.0, 0.34, -0.77], "Al192": [0.62, -0.05, 2.33], "O229": [1.34, 1.39, 1.55], "Al164": [1.07, 1.0, -2.61], "Al185": [2.91, 1.91, 2.29], "O139": [4.61, 2.32, 3.72]}, "end, those over 0.1 Å from the start": {"H271": [-0.32, -0.12, 0.23], "O236": [-0.9, -0.44, 0.96], "O257": [1.24, 0.42, -0.87], "Al187": [2.13, -0.98, -0.2], "Al192": [0.87, 0.02, 2.49], "O229": [1.4, 1.42, 1.54], "Al151": [1.62, 2.12, -0.12], "Al164": [1.15, 1.02, -2.62], "Al185": [2.99, 2.0, 2.24], "O135": [2.45, 0.28, 3.69], "O139": [4.49, 2.27, 3.62]}}, "other_routes_in_r²SCAN": ["Its top lies 0.14 eV over the given one's."], "run_times": ["r²SCAN relaxation in our DFT code (270 atoms): 60 s on 16 vCPUs (AMD EPYC).", "r²SCAN single point with a search for lower states in our DFT code, 4 runs (270 to 271 atoms): 108 to 358 s each on 16 vCPUs (AMD EPYC, Intel Xeon).", "sketches of the reaction's routes from a model of springs: 4 s on 2 vCPUs (Intel Xeon).", "searches for saddles and their ends with a learned potential, and not DFT (271 atoms): 37 s on one shared H100.", "r²SCAN single point in our DFT code, 2 runs (271 atoms): 53 to 70 s each on 16 vCPUs (AMD EPYC, Intel Xeon 6975P-C).", "r²SCAN relaxation of a reaction's end in our DFT code, 4 runs (271 atoms): 87 to 206 s each on 16 vCPUs (AMD EPYC 9755, Intel Xeon, Intel Xeon 6975P-C).", "r²SCAN elastic band in our DFT code, 2 runs (271 atoms): 833 to 1,703 s each on 16 vCPUs (Intel Xeon).", "HSE06 relaxation in our DFT code (270 atoms): 278 s on 16 vCPUs (AMD EPYC).", "HSE06 single point with a search for lower states in our DFT code (270 atoms): 558 s on 32 vCPUs (AMD EPYC).", "HSE06 relaxation of a reaction's end in our DFT code, 2 runs (271 atoms): 373 to 641 s each on 16 vCPUs (Intel Xeon).", "HSE06 elastic band in our DFT code (271 atoms): 2,818 s on 32 vCPUs (AMD EPYC 9755).", "HSE06 single point with a search for lower states in our DFT code, 3 runs (271 atoms): 36 to 37 s each on one H100.", "HISS single point with a search for lower states in our DFT code, 3 runs (271 atoms): 52 to 53 s each on one H100.", "HISS single point with a search for lower states in our DFT code (270 atoms): 734 s on 32 vCPUs (AMD EPYC).", "r²SCAN displacements of hydrogen in our DFT code, 3 runs (271 atoms): 142 to 237 s each on 16 vCPUs (AMD EPYC, Intel Xeon)."]}